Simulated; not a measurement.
{"formula": "Sr4GaMoO8", "space_group": "Cmmm", "property": "magnetic ground state among collinear orders", "method": {"name": "r²SCAN+U (U = 2.7 eV on Mo)", "program": "dft", "known_error": "On oxides and halides with a U in our tests, it told rightly whether a magnet has a net moment or is an antiferromagnet in 158 of 184, missed measured ordered moments by 0.3 μB on average, and gave an order to 10 of 11 that really have none. Its competing phases and elements may have used one too. Put on one zero, their energies agreed within 0.13 meV per atom in nine of ten, but about one magnetic run in fifty ended in another state."}, "notes": ["The moments are spins alone, and a site's is that within a sphere whose radius is about 0.4 of its atom's shortest bond. That holds only a third to three quarters of a 4d or 5d ion's spin.", "The gap in r²SCAN+U may be too narrow, but a U on Mo or W can also open a gap in a crystal that is really a metal.", "A U can give moments to a compound with one d electron that really has none, as it does the metal SrVO₃, and VO₂, whose ions really pair."], "caution": "Some of these results are doubtful; see the notes after them.", "values": {"magnetic_order": "antiferromagnetic", "kind_of_order_is_decided_in_this_method": true, "net_moment_μB_per_formula_unit": 0.0, "site_moments_μB": {"Mo": [0.52, -0.52]}, "list_of_orders": [{"order": "the ground state's order (spins opposed in none of the Mo–Mo pairs at 5.49 Å, all at 5.55 Å and all at 6.89 Å)", "energy_meV_per_magnetic_atom": -1.3}, {"order": "spins opposed in none of the Mo–Mo pairs at 5.49 Å, none at 5.55 Å and all at 6.89 Å", "energy_meV_per_magnetic_atom": -1.2}, {"order": "spins opposed in all of the Mo–Mo pairs at 5.49 Å, none at 5.55 Å and half at 6.89 Å", "energy_meV_per_magnetic_atom": -0.6}, {"order": "spins opposed in all of the Mo–Mo pairs at 5.49 Å, all at 5.55 Å and half at 6.89 Å", "energy_meV_per_magnetic_atom": -0.5}, {"order": "parallel spins", "energy_meV_per_magnetic_atom": 0}]}, "structure": {"cell": {"a": 5.487, "b": 12.633, "c": 5.554}, "sites": [["Sr", "4i", 0, 0.3515, 0], ["Sr", "4j", 0, 0.1452, 0.5], ["Ga", "2a", 0, 0, 0], ["Mo", "2c", 0.5, 0, 0.5], ["O", "4i", 0, 0.1579, 0], ["O", "4j", 0, 0.3391, 0.5], ["O", "8o", 0.2549, 0, 0.2508]], "relaxed_in": "r²SCAN+U (U = 2.7 eV on Mo)", "starting_structure": "a guess, made by putting other elements into another crystal's structure, and relaxing or resizing it with learned potentials"}, "ground_state": {"method": "r²SCAN+U", "program": "dft", "energy_above_hull_meV_per_atom": 0}, "notes_on_the_results": {"notes": ["By their coarse meshes of k-points, the list's energies can be several meV off.", "Spins are parallel out to 5.49 Å, and opposed in all of the Mo–Mo pairs at 5.55 Å and in all at 6.89 Å.", "This is the lowest state found from seven collinear starts. The list's distances and energies, per Mo, are from rougher runs with fewer k-points, on the structure relaxed from parallel spins. With the full k-points, and relaxed only where that promised a gain, this state lies 1.3 meV per Mo below parallel spins. Relaxing this order promised next to no gain, so its structure is the one to which the parallel start relaxed. The list leaves out further states, from −0.1 up.", "The electrons with a U may settle in several states, and this is the lowest that a search found in this cell."]}}